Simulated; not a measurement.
{"formula": "Rb3PaU2O9", "space_group": "P-3m1", "property": "band gap", "method": {"name": "HSE06, without phonons or spin–orbit coupling", "program": "dft", "known_error": "We have no test on such magnets, and in our tests on four magnetic dioxides of actinides HSE06 missed the measured gap by 0.3 eV on average."}, "notes": ["Spin–orbit coupling, which is left out, splits a partly filled f shell, and may change this gap markedly.", "The remaining notes are on the crystal's structure and ground state.", "Few compounds of Pa have been made, so a missing competing phase is likelier than usual.", "A partly filled 5f shell has several states in r²SCAN, and a calculation can end in one that is up to 0.1 eV per atom above the lowest, with another gap and another ranking of the magnetic orders.", "The ground state's moments on uranium are the spins alone, without the orbital moments that spin–orbit coupling brings. The real moments on uranium, and their order, may be quite different, or they may vanish.", "r²SCAN puts the filled 5f levels of uranium too high and the empty ones too low, so the real gap may be much wider than r²SCAN's, as it was by 1.5 to 2 eV in our tests of three dioxides.", "r²SCAN can choose the wrong magnetic order, or give one to a crystal that really has none."], "structure": {"cell": {"a": 6.149, "c": 7.532}, "sites": [["Rb", "1a", 0, 0, 0], ["Rb", "2d", "1/3", "2/3", 0.3323], ["Pa", "1b", 0, 0, 0.5], ["U", "2d", "1/3", "2/3", 0.8346], ["O", "3e", 0.5, 0, 0], ["O", "6i", 0.1676, 0.8324, 0.668]], "relaxed_in": "r²SCAN", "starting_structure": "a calculated one from the Alexandria database"}, "values": {"band_gap_eV": 3.88, "gap_type": "indirect, but nearly direct", "valence_top_at": "K", "conduction_bottom_at": "A", "least_direct_gap_eV": 3.9, "least_direct_gap_at": "A", "band_gap_with_spin_orbit_eV": null}, "ground_state": {"method": "r²SCAN", "program": "dft", "energy_above_hull_meV_per_atom": 0, "band_gap_eV": 1.76, "band_gap_with_spin_orbit_eV": 1.32, "magnetic_order": "antiferromagnetic"}, "notes_on_the_results": {"notes": ["HSE06 with spin–orbit coupling isn't set up here for magnets. The change that the coupling makes in r²SCAN would leave a gap of 3.44 eV, but what it does to this partly filled shell there needn't hold in HSE06."]}, "run_times": {"this_property": ["HSE06 single point with band energies, 2 runs (15 atoms, 36 k-points, bands at 3 k-points, spin-polarised): 3.3 to 3.4 min each on 16 vCPUs (Intel Xeon).", "PBEsol+U single point, 2 runs (15 atoms, 18 k-points, spin-polarised): 23 to 25 s each on 4 vCPUs (Intel Xeon).", "PBEsol+U search for the lowest filling of the orbitals (15 atoms, 18 k-points, spin-polarised, light settings): 60 s on 4 vCPUs (Intel Xeon).", "Together these used 1.9 vCPU-hours."]}}